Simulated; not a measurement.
{"formula": "AgSnF5", "space_group": "C2/c", "property": "band gap under pressure", "method": {"name": "r²SCAN, from cells of slightly less and more volume with the shape and atoms relaxed, at 0 K", "program": "dft", "known_error": "In our tests of r²SCAN on nine mostly stiff crystals without moments, the gap's dE/d ln V was on average 1.0 eV from the measured one and its dE/dP 7 meV per GPa, though a soft crystal's error per GPa can be many times that."}, "notes": ["The slopes leave out spin–orbit coupling, which can change them.", "The remaining notes are on the crystal's structure and ground state.", "r²SCAN puts Cu's and Ag's filled d levels too high, so such a compound's gap is typically 1 to 2 eV too narrow, and can close."], "caution": "Some of these results are doubtful; see the notes after them.", "values": {"gap_slope_with_pressure_meV_per_GPa": 186, "gap_slope_with_log_volume_eV": -1.39, "least_direct_gap_slope_with_log_volume_eV": -1.39, "hydrostatic_bulk_modulus_GPa": 7.5}, "structure": {"cell": {"a": 9.196, "b": 6.722, "c": 8.168, "beta": 113.82}, "sites": [["Ag", "4e", 0, 0.5148, 0.25], ["Sn", "4a", 0, 0, 0], ["F", "4e", 0, 0.9694, 0.25], ["F", "8f", 0.0455, 0.2842, 0.503], ["F", "8f", 0.2248, 0.0607, 0.1089]], "relaxed_in": "r²SCAN", "starting_structure": "a calculated one from the Open Quantum Materials Database"}, "ground_state": {"method": "r²SCAN", "program": "dft", "energy_above_hull_meV_per_atom": 2, "band_gap_eV": 1.84, "band_gap_with_spin_orbit_eV": 1.76, "magnetic_order": "none"}, "notes_on_the_results": {"notes": ["With 2% less and more volume (steps of 0.02 in ln V), and the shape and atoms relaxed, the pressure changes by +0.18 and −0.12 GPa, which is a bulk modulus of 7.5 GPa. Each 1% of volume changes a by 0.62%, b by 0.46% and c by 0.08%, and the angles too.", "The r²SCAN gap changes by +27 meV when squeezed and by −29 meV when stretched, so dE/d ln V is −1.39 eV and dE/dP is 185.8 meV per GPa.", "The gap stays direct, so the least direct gap has nearly the same slope.", "Its elastic constants didn't settle whether the structure is mechanically stable, and these results are for it with its symmetry kept.", "The remaining notes are on the crystal's structure and ground state.", "The crystal's relaxation moved far from the starting structure."]}, "run_times": {"this_property": ["r²SCAN relaxation in a fixed cell, 7 runs (14 atoms, 180 k-points): from 8 s (1 step) to 26 s (6 steps) on 16 vCPUs, summing to 1.9 min.", "r²SCAN single point with band energies, 3 runs (14 atoms, 48 k-points, bands at 58 k-points): 6 to 7 s each on 16 vCPUs (AMD EPYC), summing to 20 s.", "Together these used 36 vCPU-minutes."]}}